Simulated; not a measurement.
{"formula": "C5H7BClNO2", "space_group": "Pc", "property": "band gap under pressure", "method": {"name": "r²SCAN+rVV10, from cells of slightly less and more volume with the shape and atoms relaxed, at 0 K", "program": "dft", "known_error": "In our tests of r²SCAN on nine mostly stiff crystals without moments, the gap's dE/d ln V was on average 1.0 eV from the measured one and its dE/dP 7 meV per GPa, though a soft crystal's error per GPa can be many times that."}, "notes": ["Its molecules, chains or layers are only weakly bound to one another, so the modulus, and any slope per GPa, is rough.", "The remaining notes are on the crystal's structure and ground state.", "In a crystal of molecules, the gap in r²SCAN+rVV10 was typically 35 to 45% narrower than by G₀W₀ in our tests."], "caution": "Some of these results are doubtful; see the notes after them.", "values": {"gap_slope_with_pressure_meV_per_GPa": null, "gap_slope_with_log_volume_eV": null, "least_direct_gap_slope_with_log_volume_eV": 0.26, "hydrostatic_bulk_modulus_GPa": 15.9}, "structure": {"cell": {"a": 6.199, "b": 5.184, "c": 10.989, "beta": 106.03}, "sites": [["C", "2a", 0, 0.0094, 0], ["C", "2a", 0.0187, 0.1424, 0.398], ["C", "2a", 0.6798, 0.2485, 0.5074], ["C", "2a", 0.8254, 0.0481, 0.5536], ["C", "2a", 0.8687, 0.3401, 0.3541], ["H", "2a", 0.1476, 0.1089, 0.3502], ["H", "2a", 0.2227, 0.531, 0.175], ["H", "2a", 0.3514, 0.2144, 0.9307], ["H", "2a", 0.5434, 0.3038, 0.5456], ["H", "2a", 0.597, 0.5377, 0.372], ["H", "2a", 0.8003, 0.0634, 0.1317], ["H", "2a", 0.8734, 0.4626, 0.2751], ["B", "2a", 0.1659, 0.2414, 0.0539], ["O", "2a", 0.1183, 0.3863, 0.146], ["O", "2a", 0.3387, 0.3069, 0.006], ["N", "2a", 0.7062, 0.3878, 0.4099], ["Cl", "2a", 0.4365, 0.1615, 0.7559]], "relaxed_in": "r²SCAN+rVV10", "starting_structure": "a measured one from the Crystallography Open Database"}, "ground_state": {"method": "r²SCAN+rVV10", "program": "dft", "energy_above_hull_meV_per_atom": 205, "band_gap_eV": 3.61, "magnetic_order": "none"}, "notes_on_the_results": {"notes": ["With 2% less and more volume (steps of 0.02 in ln V), and the shape and atoms relaxed, the pressure changes by +0.34 and −0.30 GPa, which is a bulk modulus of 15.9 GPa. Each 1% of volume changes a by 0.19%, b by 0.22% and c by 0.49%, and the angles too.", "The r²SCAN+rVV10 gap changes by −3 meV when squeezed and by −10 meV when stretched. Those make no single slope, as the bottom of the conduction bands moves to another k-point when squeezed. The squeezed side alone gives a dE/d ln V of 0.17 eV and the stretched side −0.49, and neither counts as a result.", "The least direct gap changes by −6 meV when squeezed and by +4 meV when stretched, so its dE/d ln V is 0.26 eV and its dE/dP is −16.1 meV per GPa.", "A slope of under 1 eV in the volume is within the method's error, so even its sign is unsure.", "The remaining notes are on the crystal's structure and ground state.", "Its volume ends 6% smaller than in the measured structure from which it began. The calculation leaves out thermal and zero-point expansion."]}, "run_times": {"this_property": ["r²SCAN+rVV10 relaxation in a fixed cell, 9 runs (34 atoms, 120 k-points): from 19 s (1 step) to 68 s (7 steps) on 16 vCPUs, summing to 6.4 min.", "r²SCAN+rVV10 single point with band energies, 3 runs (34 atoms): from 14 s to 17 s (both of those: 32 k-points, bands at 57 k-points) on 16 vCPUs (Intel Xeon), summing to 48 s.", "Together these used 1.9 vCPU-hours."]}}